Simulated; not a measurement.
{"formula": "Pr2CuO4", "space_group": "Cmce", "property": "magnetic ordering temperature, exchange couplings and magnons", "method": {"name": "r²SCAN linear response, with a classical Monte Carlo", "program": "Our DFT code and UppASD 6.0.2"}, "notes": ["These values belong to the calculated collinear order, which may well not be the real one, and another order would have others.", "The spins are turned slightly, with all the electrons free to relax, and the energy is mapped on E = −Σ J e·e over pairs of unit vectors, so a positive J favours parallel spins.", "The response leaves out the U with which the crystal was relaxed.", "The Curie–Weiss temperature is much rougher than an ordering temperature, and can have the wrong sign where couplings compete.", "A coupling's neighbours are the number of such pairs that an atom of its first site has, on average.", "With the same couplings, quantum spins S would have mean-field and Curie–Weiss temperatures (S + 1)/S times as large as these classical ones.", "The remaining notes are on the crystal's structure and ground state.", "A real form can lie above another if it is made at high pressure or temperature. DFT can also misrank two forms, as r²SCAN puts rutile above anatase, and hcp Co above bcc.", "Pr is calculated as trivalent, with its 4f electrons held in the core, so their moment and levels are left out. Its PAW file is pslibrary's, regenerated with an added f projector that was set by agreement with VASP.", "Pr's filled 4f level can really lie above the anions' bands, and narrow the gap greatly.", "In our tests on ten oxides and oxychlorides of divalent Cu, the gap in r²SCAN with a U missed measured ones by 0.4 eV on average, and was from 1.0 too narrow to 0.4 too wide.", "r²SCAN+U can choose the wrong magnetic order, or give one to a crystal that really has none."], "caution": "Some of these results are doubtful; see the notes after them.", "structure": {"cell": {"a": 5.279, "b": 12.957, "c": 5.467}, "sites": [["Pr", "8f", 0, 0.1382, 0.4871], ["Cu", "4a", 0, 0, 0], ["O", "8e", 0.25, 0.4876, 0.25], ["O", "8f", 0, 0.1842, 0.0561]], "relaxed_in": "r²SCAN+U (U = 3 eV on Cu)", "starting_structure": "a calculated one from the Materials Project"}, "values": {"neel_temperature_without_4f_moments_K": 249, "mean_field_temperature_without_4f_moments_K": 469, "curie_weiss_temperature_without_4f_moments_K": -233, "model_keeps_the_order": true, "magnon_bandwidth_meV": 460, "fastest_magnon_speed_km_per_s": 160, "mean_spins_with_what_they_induce_μB": {"Cu": 0.67}, "chief_couplings": [{"pair": "Cu–Cu", "distance_Å": 3.8, "neighbours": 4, "spins": "opposed", "J_meV": -20.7}, {"pair": "Cu–Cu", "distance_Å": 5.28, "neighbours": 2, "spins": "parallel", "J_meV": 7.2}, {"pair": "Cu–Cu", "distance_Å": 5.47, "neighbours": 2, "spins": "parallel", "J_meV": 8.7}, {"pair": "Cu–Cu", "distance_Å": 8.38, "neighbours": 4, "spins": "opposed", "J_meV": -1.2}]}, "ground_state": {"method": "r²SCAN+U", "program": "our DFT code", "energy_above_hull_meV_per_atom": 24, "magnetic_order_without_4f_moments": "antiferromagnetic"}, "notes_on_the_results": {"notes": ["In this calculation it is an insulator. The 4f spins of Pr are left out, since those electrons are held in the core. So these results are for the other spins alone. In the real crystal the 4f spins couple to those, which can change the order, its temperature and its magnons, most where the other spins' own couplings are weak.", "All of one atom's couplings add up to: Cu +121 meV. In such a sum each counts as positive where it favours this order. The model fades them out between 7 and 14 Å, and each sum is of the faded ones, though the chief couplings are given whole. In the model, parallel spins lie 91 meV per spin above this order, with the structure held.", "This order isn't quite stable in the model, but cooling it in UppASD finds nothing that is lower by a thousandth of its energy.", "In one direction its order has next to no stiffness, since its layers or chains are hardly coupled or since couplings cancel, and a lone layer or chain of such spins never quite orders. So the Monte Carlo's figure is only an estimate: the temperature at which the order spreads across the finite sample that was simulated, or across one of its layers. Whether and where the real crystal orders would depend on its anisotropy and on quantum fluctuations, which are left out.", "The magnons are from linear spin-wave theory without anisotropy. The long waves' speed in the slowest direction couldn't be settled.", "The response is on a k-mesh of 162 points, with a smearing of 0.05 eV.", "On Cu, r²SCAN's magnons are probably too high, as Sr₂CuO₂Cl₂'s are by nearly half.", "The remaining notes are on the crystal's structure and ground state.", "The crystal lies 24 meV per atom above another structure of this formula, a measured one (COD 1539848) in space group I4/mmm."]}, "run_times": {"this_property": ["Our DFT code, r²SCAN single point (14 atoms, 96 k-points, spin-polarised, light settings): 26 s on 4 vCPUs (AMD EPYC).", "Our DFT code, r²SCAN single point with exchange couplings (14 atoms, 162 k-points, spin-polarised): 4.2 min on 16 vCPUs (Intel Xeon).", "UppASD, classical Heisenberg Monte Carlo temperature scan with the model's ground state and spin waves (2 spins and 122 couplings per cell, supercells of some thousands of spins): 2.4 min on 2 vCPUs (AMD EPYC).", "Together these used 73 vCPU-minutes."]}}